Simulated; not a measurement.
{"formula": "Na2AgInF6", "space_group": "R3", "property": "effective masses", "method": {"name": "r²SCAN without spin–orbit coupling or phonons, as the bare bands' conductivity masses, averaged over each edge's carriers at 300 K", "program": "The DFT code and BoltzTraP2 26.3.1", "known_error": "We have no test on bands as narrow as its holes', whose masses depend strongly on the functional, and whose real carriers often hop as small polarons, while in our tests the electrons' masses of 12 semiconductors were 8% off HSE06's."}, "notes": ["A carrier's mass is the harmonic mean over directions.", "The distance to the next band is the least at one k-point, among the states within 0.1 eV of the edge.", "Spin–orbit coupling on its heavy atoms can change the masses markedly.", "Coordinates of k are in the reciprocal axes of the conventional cell.", "The remaining notes are on the crystal's structure and ground state.", "r²SCAN puts Cu's and Ag's filled d levels too high, so such a compound's gap is typically 1 to 2 eV too narrow, and can close."], "structure": {"cell": {"a": 5.763, "c": 15.151}, "sites": [["Na", "3a", 0, 0, 0], ["Na", "3a", 0, 0, 0.4884], ["Ag", "3a", 0, 0, 0.2119], ["In", "3a", 0, 0, 0.6955], ["F", "9b", 0.0071, 0.3647, 0.4283], ["F", "9b", 0.0191, 0.7324, 0.6054]], "relaxed_in": "r²SCAN", "starting_structure": "a calculated one from the Alexandria database"}, "values": {"electron_mass_mₑ": 0.55, "electron_masses_by_direction_mₑ": {"in the ab plane": 0.55, "along c": 0.54}, "electron_density_of_states_mass_mₑ": 0.54, "effective_density_of_conduction_states_at_300_K_per_cm3": 1e+19, "conduction_bottom_at": "Γ", "distance_to_the_next_conduction_band_eV": 4.17, "hole_mass_mₑ": 20, "hole_masses_by_direction_mₑ": {"in the ab plane": 38, "along c": 10}, "hole_density_of_states_mass_mₑ": 34, "effective_density_of_valence_states_at_300_K_per_cm3": 5.1e+21, "valence_top_at": "zone-boundary point k = (0, 0.5, 1)", "distance_to_the_next_valence_band_eV": 0.0}, "ground_state": {"method": "r²SCAN", "program": "dft", "energy_above_hull_meV_per_atom": 22, "magnetic_order": "none"}, "run_times": {"this_property": ["r²SCAN single point with band energies, 2 runs (10 atoms, 4×4×4 k-mesh): 20 s (bands at 60 k-points) and 24 s (bands at 108 k-points) on 4 vCPUs (Intel Xeon).", "r²SCAN single point with band energies, 3 runs (10 atoms, 4×4×4 k-mesh): from 16 s (bands at 320 k-points) to 24 s (bands at 293 k-points) on 16 vCPUs (Intel Xeon), summing to 62 s.", "BoltzTraP2, band interpolation and Boltzmann transport (10 atoms, 3 bands, 425 irreducible k-points): 4 s on 4 vCPUs (AMD EPYC).", "Together these used 20 vCPU-minutes."]}}